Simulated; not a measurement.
{"formula": "Ba2YInTe5", "space_group": "Cmc2_1", "property": "surface energy and band edges", "of": {"face": "(0 1 0)", "termination": "Te, with Te at 1.08 Å beneath it as cut"}, "method": {"name": "r²SCAN+rVV10 on a slab, with HSE06 for the band edges that are marked so", "program": "dft", "known_error": "In our tests on ten faces, ionisation energies were on average 0.4 eV off in HSE06 and 0.8 in r²SCAN, and up to 1.1 and 1.7 too low (MgO), and seven faces' affinities 0.3 and 0.4 eV off on average, and up to 0.9 and 1.2; the surface energy is untested."}, "notes": ["The band edges are the crystal's own, and leave out the face's states in the gap.", "The cut isn't flat, but goes round some atoms.", "The cut breaks 9.3 Ba–Te (3.50 to 3.88 Å) bonds per nm², for the two new faces together.", "The slab is bare and stoichiometric. A learned potential (PET-OMat) chose its cut and starting positions, from which r²SCAN+rVV10 relaxed it, with its middle held. A reconstruction may have been missed.", "The remaining notes are on the crystal's structure and ground state.", "Without spin–orbit coupling, a narrow gap in r²SCAN+rVV10 of a compound of Sb, Te, Hg or Tl can be too wide as well as too narrow.", "With spin–orbit coupling a gap in r²SCAN+rVV10 is usually too narrow, so it needn't be nearer the real one than the gap without."], "values": {"surface_energy_J_per_m2": 0.43, "ionisation_energy_eV": 5.59, "electron_affinity_eV": 4.54, "ionisation_energy_hse06_eV": 5.78, "electron_affinity_hse06_eV": 4.38, "gap_at_face_eV": 0.53, "filled_surface_states_above_valence_top_eV": 0.53, "tensile_surface_stress_averaged_over_directions_N_per_m": 0.3, "outer_atoms_move_out_from_slab_middle_A": {"Te": -0.01}}, "structure": {"cell": {"a": 4.545, "b": 20.228, "c": 14.189}, "sites": [["Ba", "4a", 0, 0.1191, 0], ["Ba", "4a", 0, 0.1304, 0.3663], ["Y", "4a", 0, 0.2088, 0.6642], ["In", "4a", 0, 0.444, 0.249], ["Te", "4a", 0, 0.049, 0.6316], ["Te", "4a", 0, 0.2922, 0.0207], ["Te", "4a", 0, 0.3097, 0.3174], ["Te", "4a", 0, 0.3563, 0.681], ["Te", "4a", 0, 0.4956, 0.921]], "relaxed_in": "r²SCAN+rVV10", "starting_structure": "a measured one from the Crystallography Open Database", "slab": {"atoms": 54, "thickness_A": 30.3, "surface_cell": {"a": 4.54, "b": 14.19, "gamma": 90.0}}}, "ground_state": {"method": "r²SCAN+rVV10", "program": "dft", "energy_above_hull_meV_per_atom": 0, "magnetic_order": "none"}, "notes_on_the_results": {"notes": ["The values leave out spin–orbit coupling, which takes the crystal's gap from 1.06 to 0.82 eV, and can move both band edges."]}, "run_times": {"this_property": ["The learned potential PET-OMat, first guess at the structure, which DFT may not use (18 atoms): 8 s on 4 vCPUs (AMD EPYC).", "The learned potential PET-OMat, screening and relaxations of candidate slabs, 4 runs (at most 128 atoms): from 65 s (1 face) to 7.8 min (15 faces) on 16 vCPUs (AMD EPYC), summing to 12 min.", "r²SCAN+rVV10 relaxation in a fixed cell, 6 runs (cell with vacuum): from 50 s (36 atoms, 8 k-points, 6 steps) to 11 min (144 atoms, 4 k-points, 6 steps) on 16 vCPUs, summing to 23 min.", "r²SCAN+rVV10 single point, 22 runs: from 12 s (18 atoms, 22 k-points) to 4.9 min (54 atoms, 48 k-points, cell with vacuum) on 16 vCPUs, summing to 37 min.", "r²SCAN+rVV10 single point, 2 runs (18 atoms): 38 s (20 k-points) and 51 s (30 k-points) on 4 vCPUs (AMD EPYC).", "r²SCAN+rVV10 single point with band energies, 3 runs (cell with vacuum): from 2.7 min (54 atoms, 14 k-points, bands at 18 k-points) to 21 min (144 atoms, 4 k-points, bands at 9 k-points) on 16 vCPUs, summing to 36 min.", "r²SCAN+rVV10 single point with band energies, 2 runs (18 atoms, bands at 1 k-point): 23 s (10 k-points) and 35 s (24 k-points) on 4 vCPUs (AMD EPYC).", "HSE06 single point (18 atoms, 24 k-points): 43 s on 32 vCPUs (Intel Xeon).", "HSE06 single point, 3 runs (cell with vacuum): from 3.2 min (36 atoms, 8 k-points) to 6.2 min (90 atoms, 2 k-points) on 16 vCPUs (AMD EPYC), summing to 13 min.", "Together these used 33 vCPU-hours.", "These runs were for 7 cuts of its faces together."]}}